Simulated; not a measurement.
{"material": "5 layers of WSe₂, stacked as AbA BaB AcA CbC BcB", "series": ["5 layers of WSe₂: the stacking changes"], "method": "Plane-wave PAW DFT in VASP, with static nuclei and a dipole correction, for a free-standing stack. It's relaxed in r²SCAN+rVV10 at 380 eV and 12×12 k-points, and again in each of rev-vdW-DF2, optB86b-vdW and LDA, on that method's own lattice. The lattice is the lone layer's. HSE06-D3(BJ) gives single points on the r²SCAN+rVV10 structures, at 350 eV and 6×6 k-points. Levels are generalised Kohn–Sham ones, on the mesh and the lines of symmetry, or for HSE06 on its mesh and at the main method's edges and valleys. Spin–orbit coupling is left out unless it's named, and starts with spin were tried in r²SCAN+rVV10. Each layer's type of structure is assumed, and it may never have been made in that form. The stacking is chosen, and keeps its threefold symmetry. It needn't be the lowest. The FFT grids are set by hand, so that compared runs share them, and VASP warns wherever one is under its accurate size.", "definitions": "A stacking's letters are its planes' sites from the bottom, with capitals for the anions and a space between layers. Two layers are parallel if the sites run the same way from the first plane of each to its second. The binding energy is against the layers alone on the same lattice, per area of one interface, and a spacing is between the facing planes of atoms. The potential's step is the electrostatic potential in the vacuum above less that below, and so is positive where the dipole points up. An electron's vacuum level is that much higher below than above. The polarisation is the dipole per area, which is ε₀ times the step. The moved electrons are those that cross the middle of a gap as the layers are put together.", "known_errors": ["Against measurements, r²SCAN+rVV10's mean absolute error, as a share of their mean, is 16% for the steps of BN's and four dichalcogenides' parallel stacks of 2 to 6 layers (chiefly Wang et al., arXiv:2108.07659, and Cao et al., arXiv:2407.20303; 14 values, mostly too low; 18% in changes between like cases, with 13 of 16 the right way; mark met); 0.3% for hexagonal layers' lattice constants, against their bulk crystals' (11 values, mostly too high; 2.2% in changes between like cases, with 53 of 53 the right way; mark met); 1.6% for the distances between layers' middles, against their bulk crystals' (13 values, mostly too high; 3.4% in changes between like cases, with 67 of 67 the right way; mark met). The marks are our own, and were set beforehand.", "r²SCAN+rVV10's steps are 10% off measured ones in bilayers and 20% in thicker stacks, for BN and dichalcogenides. It puts MoS₂'s above those of WS₂, MoSe₂ and WSe₂, where the one study of all four puts it lowest.", "The LDA has no long-range dispersion. Its binding energies in an early sample of bilayers differ from r²SCAN+rVV10's by 34% (144 cases, mostly below, and 50% at worst).", "Band edges and gaps weren't checked against measurements. These methods' gaps, HSE06's included, are usually under a free layer's quasiparticle gap."], "layers": [{"layer": "WSe₂", "structure": "trigonal prismatic (H)", "r²SCAN+rVV10": {"own_lattice_constant_A": 3.303, "strain_percent": 0.0, "size_of_its_own_step_V": 0.0}}], "each_layer_against_the_one_below": ["antiparallel", "parallel", "parallel", "antiparallel"], "lattice_constant_A": {"r²SCAN+rVV10": 3.303, "rev-vdW-DF2": 3.299, "optB86b-vdW": 3.297, "LDA": 3.252}, "binding_energy_meV_per_A2": {"r²SCAN+rVV10": 22.21, "LDA": 12.94}, "spacings_from_the_bottom_A": {"r²SCAN+rVV10": [3.267, 3.274, 3.272, 3.266], "rev-vdW-DF2": [3.178, 3.187, 3.185, 3.177], "optB86b-vdW": [3.188, 3.199, 3.198, 3.187], "LDA": [3.067, 3.09, 3.088, 3.065]}, "potential's_step_mV": {"r²SCAN+rVV10": -96.9, "rev-vdW-DF2": -106.6, "optB86b-vdW": -101.6, "LDA": -130.7, "HSE06-D3(BJ)": -91.3}, "methods_agree_on_its_sign": "yes", "polarisation_pC_per_m": {"r²SCAN+rVV10": -0.858, "rev-vdW-DF2": -0.944, "optB86b-vdW": -0.9, "LDA": -1.157, "HSE06-D3(BJ)": -0.808}, "rise_of_the_mean_potential_at_the_atoms_from_each_layer_to_the_next_mV": {"r²SCAN+rVV10": [6.8, -47.6, -48.2, -8.0], "rev-vdW-DF2": [9.2, -52.3, -52.6, -10.8], "rev-vdW-DF2 with spin–orbit coupling": [8.8, -51.6, -52.3, -10.7], "optB86b-vdW": [8.2, -49.9, -50.1, -9.8], "LDA": [12.1, -64.4, -63.9, -14.4], "HSE06": [7.2, -44.9, -45.3, -8.1]}, "electrons_moved_up_across_each_gap_1e12_per_cm2": {"r²SCAN+rVV10": [-0.11, 1.44, 1.44, 0.08]}, "gap_eV": {"r²SCAN+rVV10": 1.216, "rev-vdW-DF2": 1.02, "rev-vdW-DF2 with spin–orbit coupling": 0.892, "optB86b-vdW": 1.047, "LDA": 0.925, "HSE06": 1.612}, "valence_and_conduction_edges_against_the_vacuum_above_eV": {"r²SCAN+rVV10": [-5.104, -3.888], "rev-vdW-DF2": [-5.126, -4.106], "rev-vdW-DF2 with spin–orbit coupling": [-5.072, -4.18], "optB86b-vdW": [-5.087, -4.04], "LDA": [-5.11, -4.185], "HSE06": [-5.277, -3.666]}, "their_places": {"r²SCAN+rVV10": ["Γ, with 1%, 11%, 33%, 43% and 12% on the layers from the bottom", "0.53 of the way from Γ to K, with 22%, 41%, 24%, 10% and 3% on the layers from the bottom"], "rev-vdW-DF2 with spin–orbit coupling": ["Γ, with 1%, 9%, 32%, 45% and 13% on the layers from the bottom", "0.56 of the way from Γ to K, with 11%, 44%, 31%, 12% and 2% on the layers from the bottom"], "HSE06": ["Γ, with 2%, 12%, 34%, 41% and 12% on the layers from the bottom", "0.53 of the way from Γ to K, with 21%, 40%, 25%, 11% and 3% on the layers from the bottom"]}, "r²SCAN+rVV10_structure": {"cell_A": [[2.8606, -1.6516, 0.0], [2.8606, 1.6516, 0.0], [0.0, 0.0, 44.0]], "fractional_positions": {"Se": "0.0000 0.0000 0.1618; 0.0000 0.0000 0.2376; 0.3333 0.3333 0.3119; 0.3333 0.3333 0.3877; 0.0000 0.0000 0.4621; 0.0000 0.0000 0.5379; 0.6667 0.6667 0.6123; 0.6667 0.6667 0.6881; 0.3333 0.3333 0.7623; 0.3333 0.3333 0.8381", "W": "0.3333 0.3333 0.1997; 0.0000 0.0000 0.3498; 0.6667 0.6667 0.5000; 0.3333 0.3333 0.6502; 0.6667 0.6667 0.8003"}}, "run_times": ["r²SCAN+rVV10 relaxation in VASP, 3 runs (3 atoms): 64 to 112 s each on 8 vCPUs (AMD EPYC).", "r²SCAN+rVV10 relaxation in VASP (15 atoms): 1,198 s on 16 vCPUs (AMD EPYC).", "r²SCAN+rVV10 single point and bands in VASP (15 atoms): 389 s on 32 vCPUs (AMD EPYC).", "rev-vdW-DF2 relaxation in VASP, 2 runs (3 atoms): 71 to 74 s each on 8 vCPUs (AMD EPYC).", "rev-vdW-DF2 relaxation in VASP (15 atoms): 396 s on 16 vCPUs (AMD EPYC).", "rev-vdW-DF2 single point and bands in VASP (15 atoms): 353 s on 16 vCPUs (AMD EPYC).", "rev-vdW-DF2 single point and bands with spin–orbit coupling in VASP (15 atoms): 1,027 s on 32 vCPUs (Intel Xeon).", "optB86b-vdW relaxation in VASP, 2 runs (3 atoms): 71 to 81 s each on 8 vCPUs (AMD EPYC, Intel Xeon).", "optB86b-vdW relaxation in VASP (15 atoms): 530 s on 16 vCPUs (AMD EPYC).", "optB86b-vdW single point and bands in VASP (15 atoms): 203 s on 16 vCPUs (AMD EPYC).", "LDA relaxation in VASP, 2 runs (3 atoms): 26 to 29 s each on 8 vCPUs (AMD EPYC).", "LDA relaxation in VASP (15 atoms): 410 s on 16 vCPUs (AMD EPYC).", "LDA single point and bands in VASP (15 atoms): 199 s on 16 vCPUs (Intel Xeon).", "r²SCAN+rVV10 single points with spin in VASP (15 atoms): 1,061 s on 16 vCPUs (AMD EPYC).", "r²SCAN+rVV10 single points of the layers, together and alone, in VASP (15 atoms): 562 s on 16 vCPUs (AMD EPYC).", "HSE06-D3(BJ) single point in VASP (15 atoms): 1,243 s on 32 vCPUs (AMD EPYC)."]}